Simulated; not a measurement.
{"formula": "Sc5Mg4Zr", "space_group": "P4/mmm", "property": "magnetic ground state among collinear orders", "method": {"name": "r²SCAN", "program": "dft", "known_error": "On metals with no moment on V to Ni or in an f shell in our tests, it told rightly whether a magnet has a net moment or is an antiferromagnet in 4 of 7, gave moments to 7 of 18 that have no magnetic order, and made weak magnets' moments several times too large. Its competing phases and elements may have used any of our builds. Put on one zero, their energies agreed within 0.13 meV per atom in nine of ten, but about one magnetic run in fifty ended in another state."}, "notes": ["The moments are spins alone, and a site's is that within a sphere whose radius is about 0.4 of its atom's shortest bond.", "A label such as Sc1 counts that element's sites, in the structure's order."], "caution": "Some of these results are doubtful; see the notes after them.", "structure": {"cell": {"a": 3.4, "c": 20.291}, "sites": [["Sc", "1a", 0, 0, 0], ["Sc", "2g", 0, 0, 0.1945], ["Sc", "2g", 0, 0, 0.3972], ["Mg", "2h", 0.5, 0.5, 0.0974], ["Mg", "2h", 0.5, 0.5, 0.2941], ["Zr", "1d", 0.5, 0.5, 0.5]], "relaxed_in": "r²SCAN", "starting_structure": "a calculated one from the Alexandria database"}, "values": {"magnetic_order": "antiferromagnetic", "kind_of_order_is_decided_in_this_method": false, "net_moment_μB_per_formula_unit": 0.0, "site_moments_μB": {"Sc1": [0.17, -0.17], "Sc2": [0.23, -0.23]}, "list_of_orders": [{"order": "parallel spins", "energy_meV_per_magnetic_atom": 0}, {"order": "the ground state's order (spins opposed in none of the Sc1–Sc1 pairs at 3.40 Å, none of the Sc1–Sc2 pairs at 3.95 Å and all of the Sc2–Sc2 pairs at 12.40 Å)", "energy_meV_per_magnetic_atom": 1.0}, {"order": "spins opposed in none of the Sc1–Sc1 pairs at 3.40 Å, all of the Sc1–Sc2 pairs at 3.95 Å and none of the Sc2–Sc2 pairs at 12.40 Å", "energy_meV_per_magnetic_atom": 1.4}]}, "ground_state": {"method": "r²SCAN", "program": "dft", "energy_above_hull_meV_per_atom": 17}, "notes_on_the_results": {"notes": ["By their coarse meshes of k-points, the list's energies can be several meV off.", "The magnetic order is undecided, since the lowest states are too close to rank with confidence. One of them has a net moment of 1.1 μB per formula unit, and the values are for another. Spins are parallel out to 12.26 Å, and opposed in all of the Sc2–Sc2 pairs at 12.40 Å and in none at 12.44 Å. The spins form (001) layers 4.0 to 12.4 Å apart, three up and three down. Only some starts reach its moments, and DFT often gives such a metal moments that the real one lacks, so this one's may not be real.", "This is the lowest state found from 14 collinear starts. The list's distances and energies, per magnetic atom, are from rougher runs with fewer k-points, on one structure close to the final one. With the two compared states relaxed and with the full k-points, this state lies 7.3 meV per magnetic atom below the state without moments. The list leaves out further states, from +8.3 up. The atoms that count as magnetic here are 3/5 of the Sc."]}}